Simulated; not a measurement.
{"series": "Permittivity and gap: anatase TiO₂ with 2 Al for Ti and 1 O vacancy in 8 formula units, in the lowest arrangement found, as a (101) film under biaxial strain", "what_changes": "the strain", "about": "These values are gathered from the members' own records, and the series may have further members that aren't given here. A pair of members is compared in the methods that have both. The methods disagree on it if two put it in opposite orders, each by more than any stated margin, and it's otherwise too close to tell if one is within that margin. Signs are counted likewise. A percentage is null where the mean size is within the margin. Agreement between methods doesn't show that they're right.", "quantities": [{"quantity": "1000 over the static permittivity normal to the film", "methods_and_checks": ["DFT in VASP at 0 K, in small ordered cells, from structures that the learned potential PET-MAD proposed. Each functional has its own relaxations. A ferroelectric cell's permittivity is that of one frozen domain. So a dopant or strain that makes it more polar can lower it here, and yet raise it at room temperature, by bringing the Curie point nearer. No such permittivity has a check against measurements. Of the checks against measurements that bear on such cells, r²SCAN+rVV10 passed 1 and missed 4, as the members' records say. It missed the check of changes with doping and alloying. A doped cell is one arrangement in one shape of cell, either of which can decide the sign of a change."]}, {"quantity": "1000 over the mean static permittivity", "methods_and_checks": ["DFT in VASP at 0 K, in small ordered cells, from structures that the learned potential PET-MAD proposed. Each functional has its own relaxations. A ferroelectric cell's permittivity is that of one frozen domain. So a dopant or strain that makes it more polar can lower it here, and yet raise it at room temperature, by bringing the Curie point nearer. No such permittivity has a check against measurements. Of the checks against measurements that bear on such cells, r²SCAN+rVV10 passed 1 and missed 4, as the members' records say. It missed the check of changes with doping and alloying. A doped cell is one arrangement in one shape of cell, either of which can decide the sign of a change."]}, {"quantity": "the permittivity between fields of ±1 MV/cm normal to the film", "methods_and_checks": ["DFT in VASP at 0 K, in small ordered cells, from structures that the learned potential PET-MAD proposed. Each functional has its own relaxations. Of the checks against measurements that bear on such cells, r²SCAN+rVV10 passed none and missed 1, as the members' records say. A doped cell is one arrangement in one shape of cell, either of which can decide the sign of a change."]}, {"quantity": "the gap, in eV", "methods_and_checks": ["DFT in VASP at 0 K, in small ordered cells, from structures that the learned potential PET-MAD proposed. Each functional has its own relaxations, but for the hybrids and any G₀W₀, which are on the r²SCAN+rVV10 structures. Of the checks against measurements that bear on such cells, HSE06 passed 1 and missed none, as the members' records say. A doped cell is one arrangement in one shape of cell, either of which can decide the sign of a change."], "agreement": {"margin": 0.02, "all methods": {"on_each_pair's_order": {"agree": 0, "disagree": 0, "too_close_to_tell": 3}}, "LDA against r²SCAN+rVV10": {"on_each_pair's_order": {"agree": 1, "disagree": 0, "too_close_to_tell": 2}, "mean_difference": -0.417, "mean_absolute_difference_as_percent_of_the_mean_size": 13.2}, "HSE06 against r²SCAN+rVV10": {"on_each_pair's_order": {"agree": 1, "disagree": 0, "too_close_to_tell": 2}, "mean_difference": 1.24, "mean_absolute_difference_as_percent_of_the_mean_size": 39.4}, "dielectric-dependent hybrid against r²SCAN+rVV10": {"on_each_pair's_order": {"agree": 1, "disagree": 0, "too_close_to_tell": 2}, "mean_difference": 1.3, "mean_absolute_difference_as_percent_of_the_mean_size": 41.4}}}]}